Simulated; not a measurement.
{"formula": "CuPd2Br6", "space_group": "C2/c", "property": "Bader charges", "method": {"name": "r²SCAN+U+rVV10 (U = 3 eV on Cu), with Bader's analysis of the density", "program": "our DFT code", "known_error": "In our tests on over 100 crystals, our DFT code's and VASP's mean charges of an element differed by 0.01 e in the median, and by about 0.3 e at most, in perchlorates, where our DFT code's match a calculation with all the electrons."}, "notes": ["Sites are numbered by element in the order of the structure's list, and are given only where an element's atoms differ by 0.05 e or more.", "A Bader charge is not an oxidation state: in a salt it's usually smaller, and in an alloy it also counts how the atoms share the space.", "Our own script averages the atoms' charges, and gives any maximum of the density on a bond between two like atoms of a non-metal or metalloid to those atoms.", "The remaining notes are on the crystal's structure and ground state.", "In our tests on five chlorides and bromides, the gap in r²SCAN with a U was up to 1.5 eV too narrow.", "r²SCAN+U+rVV10 can choose the wrong magnetic order, or give one to a crystal that really has none.", "Where Cu is beyond divalent, the gap and the moments can be false: r²SCAN with a U gave both to LaCuO₃, whose films are paramagnetic metals (Wang et al., arXiv:2504.07369, 2025)."], "caution": "The crystal's structure or ground state is in some doubt; see the notes after the results.", "values": {"mean_charges_e": {"Cu": 0.72, "Pd": 0.5, "Br": -0.29}, "charges_of_unlike_sites_e": {"Br1": -0.22, "Br2": -0.35, "Br3": -0.3}, "mean_basin_volumes_Å3": {"Cu": 14.2, "Pd": 18.6, "Br": 30.5}}, "structure": {"cell": {"a": 7.784, "b": 11.275, "c": 10.781, "beta": 97.43}, "sites": [["Cu", "4e", 0, 0.0401, 0.25], ["Pd", "8f", 0.0938, 0.387, 0.1043], ["Br", "8f", 0.0951, 0.3963, 0.5964], ["Br", "8f", 0.0967, 0.1695, 0.0938], ["Br", "8f", 0.2067, 0.1095, 0.7021]], "relaxed_in": "r²SCAN+U+rVV10 (U = 3 eV on Cu)", "starting_structure": "a calculated one from the Alexandria database"}, "ground_state": {"method": "r²SCAN+U+rVV10", "program": "our DFT code", "energy_above_hull_meV_per_atom": 55, "magnetic_order": "antiferromagnetic"}, "notes_on_the_results": {"notes": ["The remaining notes are on the crystal's structure and ground state.", "The crystal's relaxation moved far from the starting structure."]}, "run_times": {"this_property": ["Our DFT code, r²SCAN+U+rVV10 single point with Bader charges (36 atoms, 120 k-points, spin-polarised): 2.8 min on 32 vCPUs (Intel Xeon)."]}}